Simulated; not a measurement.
{"formula": "C13H14Cl2N2Pb", "space_group": "P2_1/m", "property": "surface energy and band edges", "of": {"face": "(0 0 1)", "termination": "Cl, with 2 H at 0.15 Å beneath it as cut"}, "method": {"name": "r²SCAN+rVV10 on a slab, with HSE06 for the band edges that are marked so", "program": "dft", "known_error": "In our tests on ten faces, ionisation energies were on average 0.4 eV off in HSE06 and 0.8 in r²SCAN, and up to 1.1 and 1.7 too low (MgO), and seven faces' affinities 0.3 and 0.4 eV off on average, and up to 0.9 and 1.2; the surface energy is untested."}, "notes": ["The band edges are the crystal's own, and leave out the face's states in the gap.", "Layers, chains or molecules can stay where the learned potential left them, with forces under the limit, so the outer atoms' moves are unsure.", "The cut breaks no bond between nearest neighbours.", "The slab is bare and stoichiometric. A learned potential (PET-OMat) chose its cut and starting positions, from which r²SCAN+rVV10 relaxed it, with its middle held. A reconstruction may have been missed.", "The remaining notes are on the crystal's structure and ground state.", "Without spin–orbit coupling, the gap in r²SCAN+rVV10 of a halide of Tl or Pb is typically about 10% too narrow."], "caution": "The crystal's structure or ground state is in some doubt; see the notes after the results.", "values": {"surface_energy_J_per_m2": 0.14, "cleavage_energy_meV_per_A2": 17.3, "ionisation_energy_eV": 5.82, "electron_affinity_eV": 2.61, "ionisation_energy_hse06_eV": 6.26, "electron_affinity_hse06_eV": 2.21, "gap_at_face_eV": 2.98, "filled_surface_states_above_valence_top_eV": 0.23, "tensile_surface_stress_averaged_over_directions_N_per_m": 0.0, "outer_atoms_move_out_from_slab_middle_A": {"Cl": -0.16}}, "structure": {"cell": {"a": 4.168, "b": 15.192, "c": 11.113, "beta": 101.97}, "sites": [["N", "4f", 0.1415, 0.0779, 0.2365], ["H", "2e", 0.0789, 0.25, 0.8318], ["H", "2e", 0.9031, 0.25, 0.672], ["H", "4f", 0.0919, 0.5747, 0.9456], ["H", "4f", 0.1002, 0.5753, 0.4515], ["H", "4f", 0.3861, 0.1702, 0.6299], ["H", "4f", 0.3612, 0.0706, 0.9309], ["H", "4f", 0.3535, 0.0701, 0.4209], ["H", "4f", 0.5637, 0.1695, 0.7892], ["Pb", "2e", 0.2553, 0.25, 0.2272], ["C", "2e", 0.1342, 0.25, 0.7396], ["C", "4f", 0.0521, 0.5387, 0.8595], ["C", "4f", 0.0533, 0.544, 0.3617], ["C", "4f", 0.158, 0.0838, 0.7371], ["C", "4f", 0.2033, 0.0415, 0.8507], ["C", "4f", 0.1953, 0.0362, 0.3448], ["C", "4f", 0.3316, 0.1678, 0.7221], ["Cl", "2e", 0.6672, 0.25, 0.0407], ["Cl", "2e", 0.8634, 0.25, 0.4124]], "relaxed_in": "r²SCAN+rVV10", "starting_structure": "a measured one from the Crystallography Open Database", "slab": {"atoms": 192, "thickness_A": 32.6, "surface_cell": {"a": 4.17, "b": 15.19, "gamma": 90.0}}}, "ground_state": {"method": "r²SCAN+rVV10", "program": "dft", "energy_above_hull_meV_per_atom": 153, "magnetic_order": "none"}, "notes_on_the_results": {"notes": ["The values leave out spin–orbit coupling, which takes the crystal's gap from 3.22 to 3.16 eV, and can move both band edges.", "Another cut of this face gives 0.14 J/m².", "The remaining notes are on the crystal's structure and ground state.", "The crystal's relaxation moved far from the starting structure.", "Its volume ends 6% smaller than in the measured structure from which it began. The calculation leaves out thermal and zero-point expansion."]}, "run_times": {"this_property": ["The learned potential PET-OMat, first guess at the structure, which DFT may not use (64 atoms): 29 s on 4 vCPUs (Intel Xeon).", "The learned potential PET-OMat, screening and relaxations of candidate slabs, 5 runs: from 8 s (at most 128 atoms) to 23 min (at most 200 atoms, 8 faces) on 16 vCPUs (Intel Xeon), summing to 43 min.", "r²SCAN+rVV10 relaxation in a fixed cell, 8 runs (cell with vacuum): from 52 s (128 atoms, 8 k-points, 9 steps) to 4.5 min (192 atoms, 8 k-points, 12 steps) on 16 vCPUs, summing to 17 min.", "r²SCAN+rVV10 single point, 15 runs: from 12 s (64 atoms, 30 k-points) to 4.1 min (320 atoms, 4 k-points, cell with vacuum) on 16 vCPUs, summing to 13 min.", "r²SCAN+rVV10 single point with band energies, 6 runs: from 7 s (64 atoms, 12 k-points, bands at 1 k-point) to 2.9 min (320 atoms, 4 k-points, bands at 12 k-points, cell with vacuum) on 16 vCPUs, summing to 7.7 min.", "HSE06 single point with band energies (64 atoms, 10 k-points, bands at 2 k-points): 26 s on 32 vCPUs (AMD EPYC).", "HSE06 single point, 4 runs (cell with vacuum): from 38 s (128 atoms, 3 k-points) to 7.3 min (192 atoms, 2 k-points) on 16 vCPUs, summing to 10 min.", "Together these used 24 vCPU-hours.", "These runs were for 4 cuts of its faces together."]}}